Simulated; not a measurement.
{"formula": "La2Ag4Zn3", "space_group": "Fmmm", "property": "orbital make-up of the electronic states", "method": {"name": "r²SCAN, with Löwdin's projections of the states", "program": "our DFT code", "known_error": "In our tests on 61 crystals, our DFT code and VASP agreed within 0.05 eV on a centre and 1 point on a share nine times in ten, but another choice of orbitals often changes a share by 10 to 60% of itself, and typically moves a centre by 0.1 eV, or by 0.3 for an early metal's d and 0.7 for a metal's p."}, "notes": ["Our DFT code projects the states on free atoms' orbitals, made orthogonal by Löwdin's method, and our own script averages over energy, so counts and shares are approximate.", "A shell's centre is the mean energy of the middle 80% of its filled states, over all its element's atoms, and its marks are the means around their 10% and 90% points. Its count includes its share of the bonds, so a formally empty shell has one too.", "In our tests against measurement (in arXiv:1505.05245 and arXiv:2007.11150), r²SCAN put the d states of Zn and Cd 1.6 to 3.2 eV too high.", "Energies are from the Fermi level, and states are counted down to −12 eV, or −17 for La 5d and Zn 3d. A shell may have gaps between its marks, so its centre is a mean and needn't be a level. Weight in a distant band can pull a mark far out, and the centre too.", "Densities of states are of both spins, and are converged to about 5%, except beside narrow peaks and in dips. Those at the Fermi level are averaged over about 0.1 eV, so beside a steep edge they take in its tail.", "The d shell of La is wide enough to take in part of the neighbours' states, so its weight in the filled states and at the Fermi level can be too high.", "The f shell of La is empty in the free atom, so its count is mixed in from other states, and its weight in the filled states and at the Fermi level depends much on the projection."], "caution": "Some of these results are doubtful; see the notes after them.", "structure": {"cell": {"a": 5.393, "b": 9.509, "c": 14.382}, "sites": [["La", "8i", 0, 0, 0.3679], ["Ag", "16m", 0, 0.1673, 0.1687], ["Zn", "4a", 0, 0, 0], ["Zn", "8e", 0.25, 0.25, 0]], "relaxed_in": "r²SCAN", "starting_structure": "a calculated one from the Alexandria database"}, "values": {"filled_shells": {"La 5d": {"electrons_per_atom": 2.8, "centre_eV": -1.98, "lower_mark_eV": -5.8, "upper_mark_eV": -0.3}, "La 4f": {"electrons_per_atom": 0.1, "centre_eV": -2.11, "lower_mark_eV": -5.7, "upper_mark_eV": -0.2}, "Ag 4d": {"electrons_per_atom": 9.8, "centre_eV": -5.05, "lower_mark_eV": -5.8, "upper_mark_eV": -4.3}, "Zn 3d": {"electrons_per_atom": 10.0, "centre_eV": -7.32, "lower_mark_eV": -7.7, "upper_mark_eV": -6.9}}, "states_at_the_fermi_level_per_eV_per_atom": 0.51, "mean_states_per_eV_per_atom_in_ranges_from_the_fermi_level": {"−1.5 to 0 eV": 0.46, "−0.3 to 0 eV": 0.45, "0 to 0.3 eV": 0.49, "0 to 1.5 eV": 0.42}, "shares_at_the_fermi_level_percent": {"La 5d": 47, "La 4f": 5, "Ag 4d": 3, "Zn 3d": 1, "the rest": 44}, "states_at_the_fermi_level_per_eV_per_atom_of_its_element": {"La 5d": 1.08, "La 4f": 0.11, "Ag 4d": 0.036, "Zn 3d": 0.009}}, "ground_state": {"method": "r²SCAN", "program": "our DFT code", "energy_above_hull_meV_per_atom": 19, "magnetic_order": "none"}, "notes_on_the_results": {"notes": ["Within 1.5 eV of the Fermi level the density of states, per eV and atom and averaged over about 0.1 eV, is highest (0.66) at −0.65 eV. It stays above half of that from −2.03 to +0.78 eV, which reaches beyond those 1.5 eV. Within 1.5 eV of the Fermi level it is lowest (0.32) at +0.85 eV.", "The rest of the states lies in shells that aren't named, such as most elements' outer s, or in no orbital, as between the atoms. At the Fermi level it is so large that the named shells are a poor description. Most metals' empty p shells aren't projected on, so their neighbours' counts and shares take in part of that weight."]}, "run_times": {"this_property": ["Our DFT code, r²SCAN single point with density of states (9 atoms, 8×8×8 k-mesh, 15×15×15 k-mesh for the density of states): 40 s on 16 vCPUs (AMD EPYC)."]}}